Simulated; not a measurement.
{"formula": "PbMoO3(SeO3)", "space_group": "P-1", "property": "band gap", "method": {"name": "HSE06, without phonons or spin–orbit coupling, but for the values that name the coupling", "program": "dft", "known_error": "In our tests on 25 oxides of early transition metals to which it gave 2 to 4 eV, HSE06 missed the measured gap, mostly an edge of absorption, by 0.4 eV on average, and was usually too wide."}, "notes": ["HSE06's band edges were sought on its k-mesh, at points where the ground state's bands lie at or near their edges, and where its own levels pointed to a narrower gap. So a place that symmetry doesn't fix is usually taken from those bands, and is only rough.", "The change that spin–orbit coupling makes to the gap is from HSE06 made self-consistent with it.", "Coordinates of k are in the reciprocal axes of the conventional cell."], "values": {"band_gap_eV": 3.14, "gap_type": "indirect", "valence_top_at": "Γ", "conduction_bottom_at": "zone-boundary point k = (0, 0.5, −0.5)", "least_direct_gap_eV": 3.31, "least_direct_gap_at": "near k = (0, 0.4, −0.25)", "band_gap_with_spin_orbit_eV": 3.09, "least_direct_gap_with_spin_orbit_eV": 3.27}, "structure": {"cell": {"a": 6.907, "b": 7.248, "c": 10.938, "alpha": 99.59, "beta": 100.19, "gamma": 90.06}, "sites": [["Pb", "2i", 0.1565, 0.2069, 0.344], ["Pb", "2i", 0.2551, 0.3623, 0.0105], ["Mo", "2i", 0.3402, 0.058, 0.7043], ["Mo", "2i", 0.3357, 0.554, 0.6966], ["Se", "2i", 0.1132, 0.6908, 0.2825], ["Se", "2i", 0.2097, 0.8587, 0.9662], ["O", "2i", 0.0173, 0.1111, 0.692], ["O", "2i", 0.0246, 0.478, 0.6772], ["O", "2i", 0.0296, 0.1761, 0.1079], ["O", "2i", 0.0665, 0.6317, 0.1217], ["O", "2i", 0.2359, 0.7893, 0.676], ["O", "2i", 0.2932, 0.031, 0.8947], ["O", "2i", 0.3151, 0.6592, 0.9012], ["O", "2i", 0.3074, 0.0622, 0.5462], ["O", "2i", 0.3255, 0.4511, 0.5434], ["O", "2i", 0.3612, 0.3161, 0.7701], ["O", "2i", 0.4122, 0.3872, 0.2557], ["O", "2i", 0.415, -0.0015, 0.2595]], "relaxed_in": "r²SCAN", "starting_structure": "a measured one from the Crystallography Open Database"}, "ground_state": {"method": "r²SCAN", "program": "dft", "energy_above_hull_meV_per_atom": 0, "band_gap_eV": 2.3, "band_gap_with_spin_orbit_eV": 2.27, "magnetic_order": "none"}, "run_times": {"this_property": ["HSE06 single point with band energies (36 atoms, 24 k-points, bands at 5 k-points): 49 s on 32 vCPUs (AMD EPYC).", "HSE06 single point with band energies (36 atoms, 8 k-points, bands at 3 k-points): 39 s on 16 vCPUs (AMD EPYC).", "HSE06+SOC single point with band energies (36 atoms, 8 k-points, bands at 3 k-points): 2.9 min on 32 vCPUs (AMD EPYC).", "Together these used 2.2 vCPU-hours."]}}